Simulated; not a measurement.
{"formula": "Sc3Rh3GeAs2", "space_group": "P-62m", "property": "plasma frequency and Fermi velocity", "method": {"name": "r²SCAN", "program": "The DFT code and BoltzTraP2 26.3.1", "known_error": "In our tests on 28 metals, its plasma frequencies missed the measured ones by 13% in the median and were mostly too high, most of all in the magnets Fe and FeSn, at 1.7 and 2.6 times the measured."}, "notes": ["BoltzTraP2 interpolated the bands from 312 irreducible k-points. The sums over the Fermi surface are at 300 K, without spin–orbit coupling. The plasma frequency is Drude's, unscreened. All electrons are taken to have one mean free path λ, which isn't calculated. Correlations that make electrons heavier are left out."], "values": {"plasma_frequency_eV": 3.59, "rms_fermi_velocity_1e5_m_per_s": 3.86, "resistivity_times_mean_free_path_1e-16_ohm_m2": 15.9, "lowest_plasma_frequency_eV": 2.48, "highest_plasma_frequency_eV": 5.15, "resistivity_times_mean_free_path_along_best_axis_1e-16_ohm_m2": 9.06, "resistivity_times_mean_free_path_along_worst_axis_1e-16_ohm_m2": 25.6}, "structure": {"cell": {"a": 6.653, "c": 3.83}, "sites": [["Sc", "3f", 0.418, 0, 0], ["Rh", "3g", 0.7536, 0, 0.5], ["Ge", "1a", 0, 0, 0], ["As", "2d", "1/3", "2/3", 0.5]], "relaxed_in": "r²SCAN", "starting_structure": "a calculated one from the Open Quantum Materials Database"}, "ground_state": {"method": "r²SCAN", "program": "dft", "energy_above_hull_meV_per_atom": 0, "magnetic_order": "none"}, "notes_on_the_results": {"notes": ["The plasma frequency is 2.48 eV in the ab plane and 5.15 along c, with a root mean square of 3.59. On their own k-mesh, these sums have 0.54 states per eV and atom at the Fermi level.", "The resistivity times λ is 25.6 × 10⁻¹⁶ Ω m² in the ab plane and 9.06 along c, with a harmonic mean of 15.9."]}, "run_times": {"this_property": ["r²SCAN single point with band energies, 2 runs (9 atoms, 360 k-points): 17 s (bands at 56 k-points) and 25 s (bands at 126 k-points) on 4 vCPUs (AMD EPYC).", "r²SCAN single point with band energies, 3 runs (9 atoms, 360 k-points): from 15 s (bands at 312 k-points) to 24 s (bands at 320 k-points) on 16 vCPUs (AMD EPYC), summing to 59 s.", "BoltzTraP2, band interpolation and Boltzmann transport, 3 runs (9 atoms, 4 bands): from 3 s (56 irreducible k-points) to 4 s (312 irreducible k-points) on 4 vCPUs (Intel Xeon), summing to 10 s.", "Together these used 19 vCPU-minutes."]}}